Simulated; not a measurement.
{"formula": "Y3Fe5O12", "space_group": "Ia-3d", "property": "the band gap in the modified Becke–Johnson potential, a semilocal stand-in for a hybrid", "method": {"name": "the mBJ potential, starting from the crystal as relaxed in r²SCAN+U (U = 2.5 eV on Fe)", "program": "VASP 6.6.1", "in_general": "Tran and Blaha's potential (2009) is made for gaps. It is self-consistent on the ground state's structure and magnetic order, without spin–orbit coupling. In our tests against measured gaps, it erred by 0.2 eV without bias for 29 common s–p semiconductors, where r²SCAN was 0.55 too low. mBJ averaged 0.7 too low for wide-gap insulators, 0.4 for empty d shells and 1.3 for copper(I). Open d shells can be far off. VASP gives the potential and its levels, and our own scripts find the band edges."}, "structure": {"cell": {"a": 12.394}, "sites": [["Y", "24c", 0.125, 0, 0.25], ["Fe", "16a", 0, 0, 0], ["Fe", "24d", 0.375, 0, 0.25], ["O", "96h", 0.0268, 0.0568, 0.6507]], "relaxed_in": "r²SCAN+U (U = 2.5 eV on Fe)", "starting_structure": "a measured one from the Crystallography Open Database"}, "values": {"band_gap_in_mBJ_in_eV": null, "excess_of_the_least_direct_gap_over_the_band_gap_in_mBJ_in_eV": null}, "notes_on_the_results": {"notes": ["Band gap in mBJ, by VASP, on the structure and in the magnetic order that r²SCAN+U gave: not settled, since the electrons did not reach self-consistency. VASP's last run ended with a residual of 0.0683 in the density, where under 0.02 is needed."]}, "run_times": {"this_calculation": ["VASP, mBJ ground state and band-edge search, including its r²SCAN start, with its SCF unconverged (80 atoms, 3×3×3 k-mesh, spin-polarised): 3.7 h on 60 vCPUs (Intel Xeon)."]}}